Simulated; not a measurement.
{"formula": "Cs2CdFe(CN)6", "space_group": "Fm-3m", "property": "Bader charges", "method": {"name": "r²SCAN, with Bader's analysis of the density", "program": "our DFT code", "known_error": "In our tests on over 100 crystals, our DFT code's and VASP's mean charges of an element differed by 0.01 e in the median, and by about 0.3 e at most, in perchlorates, where our DFT code's match a calculation with all the electrons."}, "notes": ["A Bader charge is not an oxidation state: in a salt it's usually smaller, and in an alloy it also counts how the atoms share the space.", "Our own script averages the atoms' charges, and gives any maximum of the density on a bond between two like atoms of a non-metal or metalloid to those atoms.", "The remaining notes are on the crystal's structure and ground state.", "The gap in r²SCAN is typically 20 to 30% too narrow, by our tests."], "values": {"mean_charges_e": {"Cs": 0.93, "Cd": 1.42, "Fe": 1.04, "C": 0.82, "N": -1.54}, "mean_basin_volumes_Å3": {"Cs": 42.1, "Cd": 14.3, "Fe": 7.8, "C": 10.5, "N": 22.2}}, "structure": {"cell": {"a": 10.711}, "sites": [["Cs", "8c", 0.25, 0.25, 0.25], ["Cd", "4a", 0, 0, 0], ["Fe", "4b", 0.5, 0.5, 0.5], ["C", "24e", 0.325, 0, 0], ["N", "24e", 0.216, 0, 0]], "relaxed_in": "r²SCAN", "starting_structure": "a calculated one from the Materials Project"}, "ground_state": {"method": "r²SCAN", "program": "our DFT code", "energy_above_hull_meV_per_atom": 12, "magnetic_order": "none"}, "run_times": {"this_property": ["Our DFT code, r²SCAN single point with Bader charges (16 atoms, 5×5×5 k-mesh): 23 s on 4 vCPUs (AMD EPYC)."]}}